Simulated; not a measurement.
{"formula": "BiSb3Te6", "space_group": "R3m", "property": "vacancy", "of": {"defect": "Te vacancy", "site": ["Te", "3a", 0, 0, 0.4097], "charge": 0}, "method": {"name": "r²SCAN+rVV10 supercell, relaxed in a fixed cell", "program": "dft", "known_error": "In 25 pure metals the vacancy's energy was 0.3 eV from the measured one on average and up to 1.1 eV off, and five vacancies other than O's in compounds with a gap were 0.2 to 1.1 eV too low; no alloy or metallic compound was checked, and of magnetic compounds only two oxides, whose O vacancies were 0.3 and 0.9 eV too high."}, "notes": ["It is in a supercell of 70 atoms that repeats every 11.4 Å.", "In the compound the chemical potential of Te is at most its element's, and wherever it is lower, the vacancy costs less by as much.", "Only the neutral defect was calculated, though in a crystal with a gap a charged one may cost less.", "An element's sites are numbered in the order in which the structure lists them.", "The values leave out spin–orbit coupling.", "The remaining notes are on the crystal's structure and ground state.", "The ground state's two gaps alone don't show whether spin–orbit coupling has inverted the bands.", "Without spin–orbit coupling, the gap in r²SCAN+rVV10 of a compound of Pb, Bi or Po can be far wider than the real one, as it is in PbTe and Bi₂Te₃.", "With spin–orbit coupling a gap in r²SCAN+rVV10 is usually too narrow, unless the bands are inverted, so it needn't be nearer the real one than the gap without."], "structure": {"cell": {"a": 4.31, "c": 62.267}, "sites": [["Bi", "3a", 0, 0, 0], ["Sb", "3a", 0, 0, 0.1034], ["Sb", "3a", 0, 0, 0.4999], ["Sb", "3a", 0, 0, 0.6017], ["Te", "3a", 0, 0, 0.1937], ["Te", "3a", 0, 0, 0.2999], ["Te", "3a", 0, 0, 0.4097], ["Te", "3a", 0, 0, 0.6949], ["Te", "3a", 0, 0, 0.8017], ["Te", "3a", 0, 0, 0.9081]], "relaxed_in": "r²SCAN+rVV10", "starting_structure": "a calculated one from the Materials Project"}, "values": {"formation_energy_with_its_atom_put_in_its_element_eV": 1.6, "the_same_with_no_atom_moved_eV": 1.75, "element_as": "trigonal Te (space group P3_121)", "change_of_net_moment_muB": 0.0}, "ground_state": {"method": "r²SCAN+rVV10", "program": "dft", "energy_above_hull_meV_per_atom": 0, "magnetic_order": "none"}, "notes_on_the_results": {"notes": ["Of the sites that DFT relaxed, the cheapest is Te3.", "Relaxing moves the nearest atoms: 3 Sb by between 0.36 Å inwards and 0.20 Å outwards. The only distance that shortens by 0.4 Å or more, to under 3.6 Å, is Sb–Sb, from 4.31 to 3.47 Å.", "The crystal's gap in r²SCAN+rVV10 is 0.39 eV, and the vacancy leaves no level deep in it, and no free electrons or holes. Its filled levels lie in the valence band or near it, so any electrons that it frees lie that low, which doesn't rule out a deep donor.", "A learned potential (PET-OMat) gave DFT its first guesses, and found no other low minimum by pushing the atoms around this vacancy. From the undistorted crystal, DFT reached the same energy. Also relaxed: Te1, at the same energy (its largest move is Sb's 0.47 Å and its shortest new contact is Sb–Sb at 3.48 Å); Te4, 0.03 eV higher (its largest move is Bi's 0.41 Å); Te5, 0.09 eV higher (its largest move is Sb's 0.72 Å and its shortest new contact is Sb–Sb at 3.14 Å); Te6, 0.10 eV higher; Te2 from its first guess, 0.24 eV higher; Te2 from the undistorted crystal, 0.26 eV higher."]}, "run_times": {"this_property": ["The learned potential PET-OMat, relaxations of a supercell with a vacancy (69 atoms, 6 defect positions): 60 s on 16 vCPUs (Intel Xeon).", "r²SCAN+rVV10 relaxation in a fixed cell, 12 runs (4 k-points): from 81 s (70 atoms, 6 steps) to 3.4 min (69 atoms, 15 steps) on 16 vCPUs, summing to 27 min.", "r²SCAN+rVV10 relaxation in a fixed cell (69 atoms, 4 k-points, 14 steps): 7 s on one H100 GPU.", "r²SCAN+rVV10 single point, 25 runs (69 atoms): from 24 s (4 k-points) to 3.7 min (24 k-points) on 16 vCPUs, summing to 39 min.", "r²SCAN+rVV10 single point, 6 runs: from 13 s (10 atoms, 28 k-points) to 2.8 min (69 atoms, 4 k-points) on 4 vCPUs, summing to 8.3 min.", "r²SCAN+rVV10 single point, 6 runs (69 atoms, 4 k-points): from 3 s to 5 s (spin-polarised) on one H100 GPU, summing to 26 s.", "Together these used 18 vCPU-hours and 33 s of an H100.", "Its runs, timed or not, include those on the perfect crystal, but not any shared ones behind its element's energy."]}}